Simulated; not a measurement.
{"formula": "TlIn2TaCl8", "space_group": "P-1", "property": "relaxed structure and formation energy", "method": {"name": "r²SCAN+rVV10", "program": "our DFT code", "known_error": "On layered crystals in our tests, it missed measured formation enthalpies by 0.08 eV per atom and volumes by 1.9% on average. Its competing phases and elements may have used any of our builds. Put on one zero, their energies agreed within 0.13 meV per atom in nine of ten, but about one magnetic run in fifty ended in another state."}, "notes": ["The values with spin–orbit coupling rest on a further run, with no atom moved. All the others leave it out. In our tests on six compounds, our DFT code and VASP differed by 0.01 eV per atom on average in the coupling's effect on the formation energy.", "The hull is built from a list of measured and predicted phases of these elements, in the same method. Most of those were relaxed by a learned potential and then loosely by DFT, which in a few left the potential's cell as it was.", "In our tests the cohesive energies of 22 transition metals missed by 0.4 eV per atom on average, and a compound carries its elements' errors in proportion.", "Without spin–orbit coupling, which lowers free atoms of Tl, Pb, Bi and Po, the cohesive energy is too high.", "A label such as Cl1 counts that element's sites, in the structure's order.", "The formation energy is relative to hcp Tl, fcc In, bcc Ta and Cl₂ molecules.", "Our list of phases has no other structure of this formula, so none was compared.", "The gap of a halide in r²SCAN+rVV10 is typically 25 to 35% too narrow, by our tests."], "structure": {"cell": {"a": 6.535, "b": 6.618, "c": 8.669, "alpha": 74.52, "beta": 78.36, "gamma": 87.71}, "sites": [["Tl", "1a", 0, 0, 0], ["In", "2i", 0.494, 0.4473, 0.2543], ["Ta", "1b", 0, 0, 0.5], ["Cl", "2i", 0.0199, 0.2778, 0.2562], ["Cl", "2i", 0.1303, 0.2346, 0.6219], ["Cl", "2i", 0.3394, 0.9056, 0.4025], ["Cl", "2i", 0.4081, 0.7541, -0.0102]], "relaxed_in": "r²SCAN+rVV10", "before_relaxation": {"source": "a calculated one from the Alexandria database", "space_group": "P-1", "cell": {"a": 6.963, "b": 7.027, "c": 8.913, "alpha": 80.11, "beta": 81.85, "gamma": 87.66}, "sites": [["Tl", "1a", 0, 0, 0], ["In", "2i", 0.4764, 0.4494, 0.2462], ["Ta", "1b", 0, 0, 0.5], ["Cl", "2i", 0.0452, 0.2473, 0.2769], ["Cl", "2i", 0.1329, 0.207, 0.6424], ["Cl", "2i", 0.3117, 0.8753, 0.4301], ["Cl", "2i", 0.3685, 0.7277, 0.0049]]}}, "values": {"formation_energy_eV_per_atom": -1.349, "energy_above_hull_meV_per_atom": 69, "cohesive_energy_eV_per_atom": 3.56, "band_gap_eV": 1.11, "gap_is_direct": false, "least_direct_gap_eV": 1.25, "density_g_per_cm3": 4.22, "volume_Å3_per_atom": 29.49, "magnetic_order": "none", "formation_energy_with_spin_orbit_eV_per_atom": -1.33, "band_gap_with_spin_orbit_eV": 1.05, "least_direct_gap_with_spin_orbit_eV": 1.18, "dimensions_of_bonding": 2, "is_polar": false, "nearest_neighbours_Å": {"Ta–Cl": 2.33, "In–Cl": 2.75, "Tl–Cl": 3.07}, "neighbours": {"Tl": "6 Cl (2 at 3.07, 2 at 3.18 and 2 at 3.26 Å)", "In": "3 Cl (1 at 2.75, 1 at 2.76 and 1 at 3.33 Å, the nearest two 79° apart) [InCl₃, with angles of 79, 80 and 82°; 5 more Cl at 3.55 to 3.63 Å]", "Ta": "6 Cl (2 at 2.33, 2 at 2.37 and 2 at 2.39 Å) [TaCl₆ octahedron]", "Cl1": "1 Ta at 2.39 Å, 1 Tl at 3.26 Å and 1 In at 3.33 Å", "Cl2": "1 Ta at 2.37 Å and 1 Tl at 3.18 Å (Ta–Cl–Tl 102°)", "Cl3": "1 Ta at 2.33 Å", "Cl4": "2 In at 2.75 and 2.76 Å (101° apart) and 1 Tl at 3.07 Å"}, "lowest_mixture_of_other_formulas": [{"formula": "InTa6Cl18", "space_group": "R-3", "share_of_atoms": 0.347, "formation_energy_eV_per_atom": -1.575, "structure_is_by_analogy": true}, {"formula": "Tl3InCl6", "space_group": "P4_2/m", "share_of_atoms": 0.278, "formation_energy_eV_per_atom": -1.358, "structure_is_by_analogy": true}, {"formula": "InCl3", "space_group": "C2/m", "share_of_atoms": 0.208, "formation_energy_eV_per_atom": -1.461, "structure_is_by_analogy": true}, {"formula": "In7Cl9", "space_group": "Pa-3", "share_of_atoms": 0.167, "formation_energy_eV_per_atom": -1.137, "structure_is_from": "the Materials Project"}], "energy_above_that_mixture_meV_per_atom": 69}, "notes_on_the_results": {"notes": ["DFT reaches this structure both by itself and after a learned potential has taken the relaxation's first steps. No distortion of lower symmetry was looked for, except any that an order of spins or orbitals brings, so the crystal may be unstable against one.", "Through its 6 Cl, Tl shares edges with 2 Ta, and corners with 6 In. Through its 3 Cl, In shares an edge with 1 In, and corners with 3 Tl and 1 Ta. Through its 6 Cl, Ta shares edges with 2 Tl, and corners with 2 In.", "The strongest bonds, judged by their lengths, form layers, and the shortest contact between those is In–Cl at 3.33 Å.", "No moments survive from a start with parallel spins.", "The band gap is indirect, from the zone-boundary point k = (0.5, −0.5, 0) to the zone-boundary point k = (0.5, 0, 0.5). The least direct gap lies at the zone-boundary point k = (0, 0.5, 0.5). Here k is in the reciprocal axes of the conventional cell."]}, "run_times": {"relaxation_and_ground_state": ["The learned potential PET-MAD, first guess at the structure, which DFT may not use (12 atoms): 9 s on 4 vCPUs (AMD EPYC).", "Our DFT code, r²SCAN+rVV10 single point, 2 runs (12 atoms, 30 k-points, spin-polarised): 6 to 7 s each on 16 vCPUs.", "Our DFT code, r²SCAN+rVV10 single point (12 atoms, 18 k-points): 11 s on 4 vCPUs (Intel Xeon).", "Our DFT code, r²SCAN+rVV10 relaxation, 5 runs (12 atoms): from 11 s (18 k-points, 6 steps) to 31 s (30 k-points, 10 steps) on 16 vCPUs (Intel Xeon), summing to 83 s.", "Our DFT code, r²SCAN+rVV10 single point with band energies, 3 runs (12 atoms, 32 k-points): from 6 s (bands at 15 k-points) to 16 s (bands at 145 k-points) on 16 vCPUs (Intel Xeon), summing to 33 s.", "Our DFT code, r²SCAN+rVV10+SOC single point with band energies (12 atoms, 18 k-points, bands at 10 k-points): 13 s on 16 vCPUs (Intel Xeon).", "Together these used 39 vCPU-minutes."]}}